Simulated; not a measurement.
{"formula": "Zr4MnCu3", "space_group": "P4/mmm", "property": "magnetocrystalline anisotropy and orbital moments", "method": {"name": "r²SCAN with spin–orbit coupling, in the projected form, by second variation, summed by tetrahedra", "program": "dft", "known_error": "On 20 ferromagnetic metals in our tests, given their measured structures and orders, it had the measured easy direction for 16 and the anisotropy constant within a factor of two for 10, but another order can reverse its sign. r²SCAN has no unique form for spins that can tilt. On 60 random magnets with small cells, in the DFT code but with smearing, older PAW data and coarser k-meshes, the spin–orbit part in its multicollinear form, which we trust less, differed from the projected form's by a median of 21%, and had the other sign for 6. In the projected form, second variation came within 10% of self-consistent runs for 56 of the 58 of those that had both."}, "notes": ["The anisotropy is for 0 K, and includes the dipolar energy. We haven't tested the orbital moments against measurements.", "An element's sites are numbered as they come in the structure.", "The remaining notes are on the crystal's structure and ground state.", "r²SCAN can give a metal moments that are too large, or that the real one lacks, and can choose the wrong order."], "caution": "Some of these results are doubtful; see the notes after them.", "values": {"anisotropy_constant_MJ_per_m3": -0.13, "anisotropy_energy_meV_per_magnetic_atom": -0.12, "easy_plane_at_right_angles_to": "c", "direction_is_clear_of_the_k_point_error": true, "orbital_moments_μB": {"spins along c": {"Zr1": -0.02, "Zr2": -0.016, "Mn": -0.007, "Cu1": 0.006, "Cu2": 0.005}, "spins along a": {"Zr1": -0.016, "Zr2": -0.015, "Mn": 0.0, "Cu1": 0.008, "Cu2": 0.006}}}, "structure": {"cell": {"a": 3.249, "c": 13.451}, "sites": [["Zr", "2g", 0, 0, 0.1321], ["Zr", "2g", 0, 0, 0.3777], ["Mn", "1c", 0.5, 0.5, 0], ["Cu", "1d", 0.5, 0.5, 0.5], ["Cu", "2h", 0.5, 0.5, 0.2556]], "relaxed_in": "r²SCAN", "starting_structure": "a calculated one from the Alexandria database"}, "ground_state": {"method": "r²SCAN", "program": "dft", "energy_above_hull_meV_per_atom": 60, "magnetic_order": "ferrimagnetic"}, "notes_on_the_results": {"notes": ["Spin–orbit coupling is added to the collinear state by second variation. In r²SCAN the spin moments within atomic spheres are Zr1 −0.47, Zr2 −0.40, Mn 3.58, Cu1 −0.09, Cu2 −0.08 μB. The magnetic atoms are taken to be those of Mn.", "The spins lie in the plane at right angles to c. Along c they cost 0.119 meV per magnetic atom more, so K = −0.134 MJ/m³, to within about 0.026 from the k-points and how they are summed.", "In meV per magnetic atom, the energy along a less that along c is made of −0.014 from spin–orbit coupling in second variation with smearing, +0.005 from removing the smearing and −0.109 from the dipolar fields between the atoms (without a sample's shape). Half the change in each element's spin–orbit energy is Zr −0.031, Mn −0.084, Cu +0.099. That splits what two elements cause together equally between them, and would add up to the first part if second order were exact.", "Orbital moments are means over a site's atoms, projected on orthogonalised (Löwdin) atomic orbitals, in second variation, and positive where parallel to the atom's spin.", "The elements' parts nearly cancel, so second variation may be far off a self-consistent result.", "The dipolar part is summed over the spin density of the run without spin–orbit coupling. It leaves out each atom's field on itself, taking an atom to be all the points that lie nearest to it. With touching spheres as the atoms, it would be −0.108 meV per magnetic atom, in place of −0.109.", "In its projected form, r²SCAN sees the spin density only along the direction that is being tested, so a tilt of the spins away from that direction has no exchange field.", "The finest k-mesh has 2,304 points. The directions' energies are summed on it by tetrahedra, which have no smearing but converge more slowly with the k-mesh. The density, the spin and orbital moments and the elements' shares have a Gaussian smearing of 0.1 eV. The PAW data and the cutoff, of 528 eV, are the defaults of the DFT code."]}, "run_times": {"this_property": ["r²SCAN single point (8 atoms, 288 k-points, spin-polarised): 19 s on 4 vCPUs (Intel Xeon).", "NumPy and SciPy, dipolar sum over the spin density: 4 s on 4 vCPUs (Intel Xeon).", "r²SCAN single point with force-theorem magnetic anisotropy, continued from the converged state (8 atoms, 288 k-points, 2,304-point k-mesh for the non-self-consistent bands, spin-polarised): 2.3 min on 4 vCPUs (Intel Xeon).", "Together these used 11 vCPU-minutes."]}}